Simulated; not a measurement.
{"formula": "Ga2O3", "space_group": "C2/m", "property": "point defect", "of": {"defect": "B on Ga's site", "site": ["Ga", "4i", 0.0905, 0, 0.2948]}, "method": {"name": "r²SCAN supercell at one k-point, searched from several starting structures in PBEsol, corrected for its size, and set against HSE06's band edges, with the energies of the states that are stable or nearly so from a larger supercell of 160 atoms", "program": "VASP 6.6.1, with our DFT code for the band edges and the permittivity, and pydefect 0.10.1 for the correction", "known_error": "This sort of defect wasn't checked systematically, but donors' levels deeper than 0.1 eV were 0.4 eV from measured ones on average, and anion vacancies' 0.6 eV, and localised holes were up to 0.8 eV too deep; formation energies were 0.5 eV off for Schottky and Frenkel pairs, nearly all in halides, and a like calculation of neutral oxygen vacancies was 0.8 eV off; those tests had no larger supercell."}, "notes": ["An electron that might trap itself beside it wasn't sought. Only the nearest neighbours are listed, so longer bonds may be left out. An element's sites are numbered in the order in which the structure lists them. HSE06 often makes so wide a gap too narrow, by a few tenths of an eV or, in the widest, by over 2 eV, so levels may lie further from one edge or both than is given, and one just inside the true gap may be missed. The edges' error also passes into the formation energies of charged states, and of those with a shallow or localised carrier.", "The remaining notes are on the crystal's structure and ground state.", "The gap in r²SCAN is typically 20 to 30% too narrow, by our tests."], "structure": {"cell": {"a": 12.255, "b": 3.039, "c": 5.808, "beta": 103.81}, "sites": [["Ga", "4i", 0.0905, 0, 0.2948], ["Ga", "4i", 0.3413, 0, 0.1855], ["O", "4i", 0.1642, 0, 0.6092], ["O", "4i", 0.1733, 0, 0.0635], ["O", "4i", 0.4963, 0, 0.7562]], "relaxed_in": "r²SCAN", "starting_structure": "a measured one from the Crystallography Open Database"}, "values": {"host_band_gap_eV": 4.18, "stable_charges": [1, 0], "transition_levels": [{"charges": "+1/0", "above_valence_band_eV": 1.11, "below_conduction_band_eV": 3.07, "kind": "hole localised at the defect"}], "formation_energy_with_fermi_level_at_valence_band_top_eV": {"+2": -0.01, "+1": -0.08, "0": 1.03}, "formation_energy_with_fermi_level_in_mid_gap_eV": 1.03, "growth_for_these_energies": {"favours_the_defect": "most", "chemical_potentials_from_elements_at_0_K_eV": {"B": -1.46, "Ga": -0.18}, "in_equilibrium_with": ["solid GaBO₃ from the Materials Project"]}, "unpaired_electrons": {"+1": 1, "0": 0}, "capture_of_a_carrier": {"charge_before": 1, "captures": "electron", "zero_phonon_line_eV": 3.07, "relaxation_energy_eV": 1.3, "mean_phonon_energy_meV": 69, "huang_rhys_factor": 18.8, "classical_barrier_to_nonradiative_capture_eV": 0.61, "emission_peak_if_radiative_eV": 1.77, "emission_width_at_300_K_eV": 0.76}}, "ground_state": {"method": "r²SCAN", "program": "our DFT code", "energy_above_hull_meV_per_atom": 0, "magnetic_order": "none"}, "notes_on_the_results": {"notes": ["Charges from +2 to −2 were calculated, in a supercell of 80 atoms whose images lie 9.5 Å apart. There, at one mean-value k-point, away from Γ, VASP relaxed 80 defect structures with PBEsol, and then, with r²SCAN, the best at each charge that the defect held. A relaxation stops, often at its first step in the second functional, once it is predicted to gain under 4 meV more in the first or 8 meV in the second, and that gain is counted. One that runs out of steps may have up to 50 meV left. The size correction (after Kumagai and Oba) uses a static permittivity of 10.0 to 12.4 by axis. Each of two sites of Ga had its own search through the charges. The numbers here are for the site Ga1, on which the defect costs least in r²SCAN, to within 0.1 eV, in mid-gap.", "Aligned by the mean electrostatic potential, HSE06's valence-band top lies 0.85 eV below r²SCAN's, and its conduction-band bottom 0.33 eV above r²SCAN's, whose gap is 3.00 eV with the supercell's settings. Unless it is said below, a deep level stays put while those edges move, so its depth changes by that edge's shift.", "With r²SCAN, VASP also relaxed the states that are stable or nearly so in a larger supercell, of 160 atoms whose images lie 12.2 Å apart, and corrected them likewise. That changed their energies by +0.03 eV at +2, −0.01 eV at +1 with the hole trapped and −0.01 eV at 0. The results include those changes, while the structures, the relaxation that follows a capture and any other state's energy are the first cell's. Counting from the valence-band top, the first cell alone gave (+1/0) at 1.10 eV.", "At the level (+1/0) the hole is localised on a single O (one with 1 B and 2 Ga neighbours). Its energy is taken from the orbital that it empties, in the distorted cell with that orbital filled, since r²SCAN would spread it out, and moves with the valence-band top from r²SCAN to HSE06.", "At a charge of 0, it has 4 O at 1.50 to 1.61 Å, where Ga had 4 O at 1.83 to 1.87 Å. At a charge of +1 the defect has the localised hole. 80% of its orbital is on one O. The O's bond to B, of 1.51 Å, lengthens by 0.09 Å, and its 2 bonds to Ga, of 2.03 Å, lengthen by 0.23 Å.", "At a charge of +2 it or the atoms near it can rearrange, but the best such structure that was found misses being stable by 0.07 eV where it comes nearest: it has 4 O at 1.41 to 1.56 Å, where Ga had 4 O at 1.83 to 1.87 Å, and lies 0.4 Å off the site, and one O atom has moved 0.9 Å towards the defect's site, and two O have formed a bond of 1.52 Å.", "At a charge of +1 the defect can capture an electron from the conduction-band bottom, which frees 3.07 eV. The atoms then move, by 2.4 amu^½ Å in mass-weighted distance, and give 1.30 eV to phonons, so the emission peaks at 1.77 eV. Of that relaxation, 0.35 eV is the correction for the cell's size, mostly for the ions' polarisation beyond it. The motion and its forces are only those within the cell. By the forces that set off that motion, the phonons' mean energy is 69 meV, and so the Huang–Rhys factor is 19. That makes the band 0.70 eV wide at half its height in the cold, and 0.76 eV at 300 K. The two states' parabolas cross 0.61 eV up, which is the classical barrier to capture without light. Any error in HSE06's gap passes into these energies. Stiff modes rule the phonons' mean energy, so the Huang–Rhys factor is a lower bound. In our tests in GaN, this method's emission peaks were 0.15 to 0.9 eV too low.", "The levels on the other site are only for information, and are from r²SCAN's energies in the first supercell, counted from HSE06's valence-band top. On Ga2 it costs 1.06 eV more in mid-gap, and has (+4/+3) at 0.15 eV; (+3/+1) unsettled at 0.34 eV; (+1/0) at 1.09 eV.", "By this method a hole also traps itself in the perfect crystal, by 0.67 eV, so no more than the rest of its depth binds it to the defect.", "O₂ is taken as no richer than at 1000 K and 1 bar, and all else is at 0 K. With the Fermi level less than 0.08 eV above the valence-band top its energy is below zero, so it would form until it had pushed the Fermi level back.", "The functionals r²SCAN and HSE06 agree that this defect can turn positive (a donor level), but not on its charges: in r²SCAN it is stable at a charge of +1 and 0; in HSE06 at +2, +1 and 0. A level counts here however deep it is, and needn't dope the crystal. The one level that can be compared is (+1/0): r²SCAN and HSE06 put it 27% and 19% of the way up their gaps, and differ by 8% of the gap. These results aren't independent: the hybrid starts from r²SCAN's structures and spins and tries no other charge, and r²SCAN takes HSE06's band edges. The defect wasn't calculated in DD-RSH-CAM.", "Across a series of dopants on Ga's site in this crystal, r²SCAN and HSE06 agree on the trend of the levels that both give as values. Among 8 dopants, 25 pairs of those levels have the same charges and lie at least 5% of the gap apart in some functional, and both put 25 of these pairs in the same order. That leaves out any level that one of them doesn't settle, on which they may agree less. On whether a dopant can turn positive, negative, both or neither anywhere in the gap, they agree for 9 of the 10 whose stable charges both give. DD-RSH-CAM has too few of those levels to be compared."]}, "run_times": {"this_property": ["Our DFT code, r²SCAN single point (10 atoms, 96 k-points): 14 s on 4 vCPUs (Intel Xeon).", "Our DFT code, HSE06 single point with band energies (10 atoms, 72 k-points, bands at 5 k-points): 32 s on 16 vCPUs (Intel Xeon).", "Our DFT code, r²SCAN single point with band energies (10 atoms, 200 k-points, bands at 4 k-points): 5 s on 4 vCPUs (Intel Xeon).", "Our DFT code, r²SCAN DFPT Γ-point phonons, permittivity and Born charges with their ground state (10 atoms, 96 k-points, further k-points of its own for the field's response): 20 s on 16 vCPUs (Intel Xeon).", "pydefect, finite-size charge corrections, 97 runs: 1 to 3 s each on 4 vCPUs (AMD EPYC), summing to 3.7 min.", "Its runs, timed or not, include those on the perfect crystal, and any on an element, but not those behind its hull of competing phases."]}}